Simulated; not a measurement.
{"material": "Pd₂Si on 6H-SiC(0001)", "family": "contacts to silicon carbide", "design": {"semiconductor": "6H-SiC", "face": "(0001)", "contact": "Pd2Si"}, "name": "Pd₂Si on 6H-SiC(0001)", "semiconductor": "6H-SiC", "semiconductor_face": "(0001)", "contact": "Pd2Si", "contact_structure": "Fe₂P type", "contact_space_group": "P-62m", "spin": "none, so any magnetic order is left out", "terminating_element": null, "segregated_element": null, "method": "Periodic cells of alternating semiconductor and contact, each with two interfaces and its own orientation of the contact, which takes the strain. The learned potential PET-MAD chose each cell's endings and arrangement. Our DFT code then relaxed all but the semiconductor's middle in r²SCAN (PAW, 480 eV). A barrier joins r²SCAN's Fermi level to the bulk's HSE06 band edges through the electrostatic potential in that middle, with spin–orbit coupling in the valence edge. It is the named face's, and the interface energy is the mean of that face's and the opposite one's. The interface energy is against the bulk semiconductor and the strained contact, whose strain energy is the learned potential's, at the chemical potentials given, which are in the middle of any range that is left free, and against the pure element for any added atoms. That with no reservoir has each cell at the potentials that favour it least, of those that the two crystals allow. A relaxation has settled once its forces are under 0.12 eV/Å and the next step promises under 0.03 eV, or once they are under 0.35 eV/Å and two steps have gained under 0.03 eV.", "check_against_measurements": {"summary": "This method failed its comparison with measurements on such contacts. Against 8 published barriers of cleanly laid or reacted contacts on bare 6H-SiC, it was 0.39 eV off (root mean square), and 0.18 eV too high on average. Seven more, on oxygen-covered 3C-SiC, were 0.71 eV too low. Over all 15, the difference between two contacts was 0.51 eV off, which is worse than the 0.41 eV of predicting none, and had the right sign in only 12 of 23 pairs that differ by 0.2 eV or more. Most compounds, and interface energies, are unchecked. The calculated gaps are 0.11 to 0.14 eV under the measured ones in Hara's thesis (Kyoto University). So these values are this method's, and aren't known to be a real contact's.", "properties": {}}, "notes": ["on this polar face the barrier is rough, as the potential's slope in the semiconductor's middle is followed in a straight line to the face", "every interface is clean and at 0 K; the search lets the outer 3 to 4 Å of each crystal mix, which for a reactive metal can take up most or all of the contact, as that may be only 11 Å thick", "the search is short and can miss the lowest arrangement, and the barriers have no image lowering or band bending", "the k-mesh is shifted to leave out the zone's centre, so states at a band's very edge aren't sampled; a negative barrier means that the Fermi level lies in the band, and its size is rough", "VASP supplied the band edges' small steps from the k-mesh to the true extrema, and the spin–orbit shift", "the search could add or remove outer atoms, so the element that meets the contact needn't be the one that usually ends this face"], "electron_barrier_eV": 1.48, "hole_barrier_eV": 1.43, "hse06_band_gap_eV": 2.91, "interface_energy_J_per_m2": 1.85, "interface_energy_with_no_reservoir_J_per_m2": 2.18, "values_are": "means over the cells", "cells_without_a_result": 0, "barrier_standard_error_eV": 0.19, "barrier_standard_error_is": "from the 0.27 eV by which such a contact's cells usually scatter", "chemical_potentials_against_the_elements_eV": {"Si": -0.36, "C": -0.36, "Pd": -0.86}, "cells": [{"contact_face": "(10-10)", "contact_strains_percent": [1.5, -4.9], "area_angstrom2": 65.6, "formula": "C72Pd48Si102", "electron_barrier_eV": 1.38, "hole_barrier_eV": 1.53, "interface_energy_J_per_m2": 1.96, "rough_electron_barrier_at_the_opposite_face_eV": 0.97, "k_mesh": [4, 4, 1], "largest_force_eV_per_angstrom": 0.111, "relaxation_settled": true, "thickest_mixed_layer_angstrom": 0.0, "contact_atoms": 70, "contact_atoms_over_3.6_angstrom_from_the_semiconductors": 53, "structure_from_the_learned_potential": {"lattice_angstrom": [[6.153, 0.0, 0.0], [0.0, 10.658, 0.0], [-0.87, 4.174, 40.104]], "species": ["Pd", "Pd", "Pd", "Pd", "Si", "Si", "Pd", "Si", "Pd", "Si", "Pd", "Pd", "Pd", "Pd", "Pd", "Pd", "Si", "Si", "Si", "Si", "Si", "Si", "Si", "Si", "C", "C", "C", "C", "C", "C", "C", "C", "Si", "Si", "Si", "Si", "Si", "Si", "Si", "Si", "C", "C", "C", "C", "C", "C", "C", "C", "Si", "Si", "Si", "Si", "Si", "Si", "Si", "Si", "C", "C", "C", "C", "C", "C", "C", "C", "Si", "Si", "Si", "Si", "Si", "Si", "Si", "Si", "C", "C", "C", "C", "C", "C", "C", "C", "Si", "Si", "Si", "Si", "Si", "Si", "Si", "Si", "C", "C", "C", "C", "C", "C", "C", "C", "Si", "Si", "Si", "Si", "Si", "Si", "Si", "Si", "C", "C", "C", "C", "C", "C", "C", "C", "Si", "Si", "Si", "Si", "Si", "Si", "Si", "Si", "C", "C", "C", "C", "C", "C", "C", "C", "Si", "Si", "Si", "Si", "Si", "Si", "Si", "Si", "C", "C", "C", "C", "C", "C", "C", "C", "Si", "Si", "Si", "Si", "Si", "Si", "Si", "Si", "C", "C", "C", "C", "C", "C", "C", "C", "Si", "Si", "Si", "Si", "Si", "Si", "Si", "Si", "Pd", "Pd", "Si", "Pd", "Si", "Pd", "Pd", "Si", "Pd", "Pd", "Pd", "Pd", "Si", "Si", "Si", "Pd", "Pd", "Pd", "Pd", "Pd", "Pd", "Si", "Si", "Si", "Pd", "Pd", "Pd", "Pd", "Pd", "Pd", "Pd", "Pd", "Pd", "Si", "Si", "Si", "Pd", "Pd", "Pd", "Si", "Si", "Si", "Pd", "Pd", "Pd", "Pd", "Pd", "Pd", "Si", "Si", "Si", "Pd", "Pd", "Pd"], "cartesian_positions_angstrom": [[0.482, 6.412, -16.309], [0.465, 10.003, -16.122], [4.534, 4.675, -15.979], [4.518, 1.16, -15.92], [2.919, 9.995, -15.837], [2.843, 6.391, -15.941], [0.62, 2.997, -15.759], [2.974, 2.95, -15.752], [4.482, 8.101, -15.768], [0.188, 1.18, -14.316], [1.658, 7.574, -13.861], [4.581, 10.03, -13.757], [4.67, 2.854, -13.689], [6.093, 5.266, -13.724], [3.167, 5.265, -13.675], [1.665, 10.18, -13.593], [6.06, 8.671, -12.406], [3.295, 8.595, -12.349], [4.126, 1.067, -12.242], [4.675, 6.53, -12.28], [0.335, 3.43, -12.229], [1.513, 5.956, -12.215], [2.879, 3.442, -12.175], [1.699, 1.285, -12.121], [0.009, 8.877, -10.479], [3.09, 8.863, -10.464], [4.569, 0.913, -10.398], [0.018, 3.541, -10.364], [1.543, 6.194, -10.378], [4.631, 6.215, -10.403], [3.084, 3.552, -10.315], [1.512, 0.92, -10.304], [1.544, 9.762, -9.834], [4.619, 9.766, -9.825], [4.634, 4.447, -9.77], [3.092, 7.099, -9.773], [6.116, 1.778, -9.731], [0.003, 7.114, -9.775], [1.541, 4.427, -9.7], [3.061, 1.786, -9.668], [1.542, 9.76, -7.919], [4.616, 9.766, -7.919], [4.621, 4.444, -7.876], [3.078, 7.103, -7.888], [0.006, 7.108, -7.888], [6.134, 1.776, -7.853], [1.537, 4.441, -7.837], [3.072, 1.777, -7.816], [-0.0, 10.647, -7.255], [4.618, 7.996, -7.254], [3.076, 10.644, -7.245], [1.541, 7.996, -7.248], [3.083, 5.332, -7.229], [6.151, 5.336, -7.226], [1.525, 2.661, -7.207], [4.612, 2.671, -7.209], [-0.0, -0.005, -5.358], [3.076, -0.009, -5.352], [1.532, 2.664, -5.329], [-0.003, 5.334, -5.341], [4.613, 2.669, -5.33], [3.078, 5.331, -5.342], [1.539, 7.993, -5.355], [4.615, 7.994, -5.358], [4.616, 9.766, -4.721], [1.537, 9.767, -4.72], [6.15, 1.772, -4.714], [4.615, 4.444, -4.71], [3.074, 1.772, -4.716], [1.537, 4.444, -4.714], [6.154, 7.11, -4.719], [3.078, 7.108, -4.72], [4.615, 9.77, -2.831], [1.538, 9.77, -2.831], [6.153, 1.776, -2.831], [4.615, 4.441, -2.831], [3.077, 1.776, -2.831], [1.538, 4.441, -2.831], [6.153, 7.105, -2.831], [3.077, 7.105, -2.831], [3.077, 8.882, -2.204], [6.153, 8.882, -2.204], [4.615, 0.888, -2.204], [3.077, 3.553, -2.204], [1.538, 0.888, -2.204], [6.153, 3.553, -2.204], [4.615, 6.217, -2.204], [1.538, 6.217, -2.204], [3.077, 8.882, -0.317], [6.153, 8.882, -0.317], [4.615, 0.888, -0.317], [3.077, 3.553, -0.317], [1.538, 0.888, -0.317], [6.153, 3.553, -0.317], [4.615, 6.217, -0.317], [1.538, 6.217, -0.317], [0.0, 0.0, 0.314], [3.077, 0.0, 0.314], [1.538, 2.664, 0.314], [0.0, 5.329, 0.314], [4.615, 2.664, 0.314], [3.077, 5.329, 0.314], [1.538, 7.993, 0.314], [4.615, 7.993, 0.314], [0.0, 0.0, 2.206], [3.077, 0.0, 2.206], [1.538, 2.664, 2.206], [0.0, 5.329, 2.206], [4.615, 2.664, 2.206], [3.077, 5.329, 2.206], [1.538, 7.993, 2.206], [4.615, 7.993, 2.206], [3.077, 8.882, 2.831], [6.153, 8.882, 2.831], [4.615, 0.888, 2.831], [3.077, 3.553, 2.831], [1.538, 0.888, 2.831], [6.153, 3.553, 2.831], [4.615, 6.217, 2.831], [1.538, 6.217, 2.831], [3.076, 8.881, 4.723], [6.155, 8.878, 4.719], [4.614, 0.885, 4.714], [3.078, 3.558, 4.721], [1.538, 0.888, 4.716], [6.154, 3.556, 4.721], [4.615, 6.222, 4.726], [1.538, 6.22, 4.727], [4.619, 9.764, 5.343], [1.535, 9.769, 5.346], [6.15, 1.774, 5.336], [4.618, 4.447, 5.351], [3.077, 1.778, 5.334], [1.539, 4.444, 5.353], [6.154, 7.105, 5.359], [3.075, 7.108, 5.358], [3.077, 1.779, 7.213], [6.143, 1.774, 7.22], [4.622, 9.759, 7.23], [1.532, 9.774, 7.238], [4.624, 4.454, 7.244], [1.544, 4.438, 7.251], [0.002, 7.104, 7.258], [3.071, 7.111, 7.258], [3.086, 10.658, 7.828], [1.529, 2.648, 7.844], [4.613, 2.673, 7.844], [6.143, 10.666, 7.865], [3.084, 5.332, 7.881], [4.616, 7.99, 7.885], [1.53, 8.004, 7.889], [0.012, 5.331, 7.894], [3.105, 10.662, 9.696], [1.524, 2.616, 9.731], [4.604, 2.683, 9.73], [6.134, 0.019, 9.782], [3.09, 5.331, 9.796], [4.605, 7.982, 9.798], [1.509, 8.03, 9.806], [0.039, 5.326, 9.818], [3.083, 1.762, 10.338], [1.561, 9.835, 10.371], [1.566, 4.372, 10.39], [3.045, 7.126, 10.442], [4.595, 9.771, 10.439], [4.654, 4.432, 10.45], [6.11, 1.81, 10.451], [6.146, 7.108, 10.476], [5.767, 3.282, 12.598], [3.761, 8.879, 12.638], [2.013, 10.563, 12.63], [3.803, 5.256, 12.653], [2.011, 3.575, 12.653], [3.482, 1.741, 12.666], [5.73, 0.139, 12.673], [2.142, 7.078, 12.81], [5.906, 7.086, 12.871], [1.226, 1.732, 14.229], [1.332, 5.233, 14.232], [1.3, 8.931, 14.228], [5.088, 1.712, 14.624], [5.14, 8.98, 14.614], [5.16, 5.217, 14.617], [3.471, 7.092, 14.908], [3.375, 3.47, 14.971], [3.33, 10.662, 14.997], [0.281, 3.509, 16.203], [0.283, 7.078, 16.133], [0.314, 10.64, 16.24], [2.06, 1.76, 16.525], [2.07, 5.297, 16.521], [2.073, 8.851, 16.524], [4.373, 1.721, 16.966], [4.376, 5.282, 16.91], [4.379, 8.892, 16.931], [0.643, 1.755, 18.487], [0.64, 5.298, 18.439], [0.637, 8.841, 18.443], [2.749, 3.513, 18.426], [2.753, 7.074, 18.374], [2.748, 10.635, 18.525], [5.174, 3.519, 18.451], [5.17, 7.07, 18.402], [5.176, 10.638, 18.502], [4.38, 1.782, 20.021], [4.345, 5.286, 19.932], [4.367, 8.828, 19.955], [2.066, 1.777, 20.414], [2.047, 5.304, 20.403], [2.059, 8.818, 20.364], [0.298, 3.564, 20.731], [0.263, 7.044, 20.664], [0.302, 10.615, 20.726], [3.339, 3.554, 21.989], [3.376, 7.034, 21.908], [3.304, 10.628, 21.916], [5.068, 1.757, 22.337], [5.132, 5.319, 22.23], [5.134, 8.774, 22.232], [1.297, 1.784, 22.697], [1.266, 5.388, 22.732], [1.302, 8.733, 22.644]]}, "structure_relaxed_in_r2scan": {"lattice_angstrom": [[6.153, 0.0, 0.0], [0.0, 10.658, 0.0], [-0.871, 4.18, 40.076]], "species": ["Pd", "Pd", "Pd", "Pd", "Si", "Si", "Pd", "Si", "Pd", "Si", "Pd", "Pd", "Pd", "Pd", "Pd", "Pd", "Si", "Si", "Si", "Si", "Si", "Si", "Si", "Si", "C", "C", "C", "C", "C", "C", "C", "C", "Si", "Si", "Si", "Si", "Si", "Si", "Si", "Si", "C", "C", "C", "C", "C", "C", "C", "C", "Si", "Si", "Si", "Si", "Si", "Si", "Si", "Si", "C", "C", "C", "C", "C", "C", "C", "C", "Si", "Si", "Si", "Si", "Si", "Si", "Si", "Si", "C", "C", "C", "C", "C", "C", "C", "C", "Si", "Si", "Si", "Si", "Si", "Si", "Si", "Si", "C", "C", "C", "C", "C", "C", "C", "C", "Si", "Si", "Si", "Si", "Si", "Si", "Si", "Si", "C", "C", "C", "C", "C", "C", "C", "C", "Si", "Si", "Si", "Si", "Si", "Si", "Si", "Si", "C", "C", "C", "C", "C", "C", "C", "C", "Si", "Si", "Si", "Si", "Si", "Si", "Si", "Si", "C", "C", "C", "C", "C", "C", "C", "C", "Si", "Si", "Si", "Si", "Si", "Si", "Si", "Si", "C", "C", "C", "C", "C", "C", "C", "C", "Si", "Si", "Si", "Si", "Si", "Si", "Si", "Si", "Pd", "Pd", "Si", "Pd", "Si", "Pd", "Pd", "Si", "Pd", "Pd", "Pd", "Pd", "Si", "Si", "Si", "Pd", "Pd", "Pd", "Pd", "Pd", "Pd", "Si", "Si", "Si", "Pd", "Pd", "Pd", "Pd", "Pd", "Pd", "Pd", "Pd", "Pd", "Si", "Si", "Si", "Pd", "Pd", "Pd", "Si", "Si", "Si", "Pd", "Pd", "Pd", "Pd", "Pd", "Pd", "Si", "Si", "Si", "Pd", "Pd", "Pd"], "cartesian_positions_angstrom": [[0.482, 6.397, -16.271], [0.445, 10.004, -16.185], [4.53, 4.658, -15.96], [4.501, 1.16, -15.896], [2.896, 10.002, -15.906], [2.858, 6.39, -15.957], [0.635, 3.074, -15.711], [2.957, 2.95, -15.778], [4.48, 8.135, -15.795], [0.228, 1.211, -14.395], [1.627, 7.598, -13.84], [4.63, 10.041, -13.774], [4.695, 2.852, -13.665], [6.087, 5.275, -13.72], [3.158, 5.289, -13.678], [1.622, 10.172, -13.629], [6.052, 8.666, -12.399], [3.306, 8.603, -12.369], [4.142, 1.06, -12.234], [4.663, 6.512, -12.269], [0.339, 3.437, -12.223], [1.504, 5.96, -12.212], [2.89, 3.441, -12.18], [1.715, 1.264, -12.144], [0.004, 8.868, -10.472], [3.093, 8.858, -10.468], [4.568, 0.906, -10.39], [0.024, 3.535, -10.356], [1.542, 6.185, -10.37], [4.63, 6.209, -10.392], [3.083, 3.545, -10.314], [1.511, 0.914, -10.318], [1.543, 9.759, -9.844], [4.616, 9.764, -9.823], [4.635, 4.44, -9.776], [3.091, 7.098, -9.775], [6.119, 1.773, -9.735], [0.002, 7.107, -9.77], [1.544, 4.422, -9.697], [3.06, 1.78, -9.678], [1.541, 9.762, -7.921], [4.617, 9.765, -7.912], [4.622, 4.442, -7.875], [3.078, 7.102, -7.884], [0.006, 7.107, -7.882], [6.135, 1.776, -7.851], [1.538, 4.44, -7.833], [3.07, 1.778, -7.82], [0.001, 10.649, -7.26], [4.618, 7.998, -7.256], [3.075, 10.645, -7.252], [1.542, 7.999, -7.256], [3.085, 5.33, -7.233], [6.151, 5.335, -7.23], [1.525, 2.661, -7.212], [4.611, 2.672, -7.214], [0.001, -0.004, -5.358], [3.077, -0.006, -5.354], [1.532, 2.666, -5.329], [-0.001, 5.338, -5.34], [4.614, 2.67, -5.329], [3.08, 5.336, -5.342], [1.54, 7.996, -5.358], [4.616, 7.997, -5.358], [4.616, 9.768, -4.722], [1.538, 9.767, -4.721], [6.151, 1.772, -4.715], [4.616, 4.446, -4.712], [3.074, 1.772, -4.718], [1.538, 4.445, -4.716], [6.154, 7.112, -4.721], [3.078, 7.111, -4.721], [4.615, 9.77, -2.831], [1.538, 9.77, -2.831], [6.153, 1.776, -2.831], [4.615, 4.441, -2.831], [3.077, 1.776, -2.831], [1.538, 4.441, -2.831], [6.153, 7.105, -2.831], [3.077, 7.105, -2.831], [3.077, 8.882, -2.204], [6.153, 8.882, -2.204], [4.615, 0.888, -2.204], [3.077, 3.553, -2.204], [1.538, 0.888, -2.204], [6.153, 3.553, -2.204], [4.615, 6.217, -2.204], [1.538, 6.217, -2.204], [3.077, 8.882, -0.317], [6.153, 8.882, -0.317], [4.615, 0.888, -0.317], [3.077, 3.553, -0.317], [1.538, 0.888, -0.317], [6.153, 3.553, -0.317], [4.615, 6.217, -0.317], [1.538, 6.217, -0.317], [0.0, 0.0, 0.314], [3.077, 0.0, 0.314], [1.538, 2.664, 0.314], [0.0, 5.329, 0.314], [4.615, 2.664, 0.314], [3.077, 5.329, 0.314], [1.538, 7.993, 0.314], [4.615, 7.993, 0.314], [0.0, 0.0, 2.206], [3.077, 0.0, 2.206], [1.538, 2.664, 2.206], [0.0, 5.329, 2.206], [4.615, 2.664, 2.206], [3.077, 5.329, 2.206], [1.538, 7.993, 2.206], [4.615, 7.993, 2.206], [3.077, 8.882, 2.831], [6.153, 8.882, 2.831], [4.615, 0.888, 2.831], [3.077, 3.553, 2.831], [1.538, 0.888, 2.831], [6.153, 3.553, 2.831], [4.615, 6.217, 2.831], [1.538, 6.217, 2.831], [3.065, 8.881, 4.722], [6.146, 8.879, 4.715], [4.608, 0.885, 4.71], [3.073, 3.56, 4.718], [1.53, 0.888, 4.71], [6.147, 3.56, 4.722], [4.605, 6.226, 4.724], [1.531, 6.22, 4.726], [4.608, 9.766, 5.344], [1.523, 9.772, 5.349], [6.144, 1.778, 5.338], [4.608, 4.456, 5.356], [3.068, 1.781, 5.332], [1.534, 4.446, 5.36], [6.145, 7.108, 5.361], [3.064, 7.11, 5.368], [3.06, 1.782, 7.201], [6.129, 1.783, 7.213], [4.601, 9.765, 7.223], [1.509, 9.782, 7.235], [4.604, 4.465, 7.246], [1.526, 4.442, 7.258], [-0.014, 7.112, 7.255], [3.046, 7.114, 7.269], [3.065, 10.664, 7.833], [1.517, 2.647, 7.852], [4.592, 2.682, 7.836], [6.117, 10.677, 7.867], [3.061, 5.337, 7.906], [4.594, 7.996, 7.893], [1.505, 8.019, 7.907], [-0.006, 5.342, 7.908], [3.068, 10.67, 9.688], [1.499, 2.615, 9.734], [4.566, 2.699, 9.7], [6.094, 0.035, 9.782], [3.044, 5.338, 9.839], [4.588, 7.99, 9.794], [1.478, 8.047, 9.822], [0.005, 5.34, 9.824], [3.065, 1.765, 10.343], [1.522, 9.858, 10.38], [1.508, 4.359, 10.418], [3.017, 7.148, 10.461], [4.558, 9.781, 10.45], [4.631, 4.427, 10.468], [6.063, 1.829, 10.436], [6.115, 7.118, 10.519], [5.884, 3.326, 12.552], [3.815, 8.823, 12.608], [2.128, 10.556, 12.631], [3.83, 5.25, 12.644], [2.113, 3.536, 12.716], [3.615, 1.736, 12.638], [5.829, 0.091, 12.684], [2.142, 7.078, 12.835], [5.948, 7.056, 12.942], [1.291, 1.719, 14.221], [1.375, 5.206, 14.239], [1.344, 8.942, 14.221], [5.159, 1.711, 14.623], [5.191, 8.891, 14.616], [5.198, 5.252, 14.612], [3.497, 7.078, 14.874], [3.449, 3.463, 14.93], [3.422, 10.642, 14.92], [0.329, 3.489, 16.201], [0.355, 7.075, 16.163], [0.356, 10.639, 16.224], [2.096, 1.744, 16.524], [2.115, 5.261, 16.518], [2.113, 8.861, 16.5], [4.4, 1.71, 16.94], [4.416, 5.275, 16.894], [4.407, 8.886, 16.908], [0.655, 1.75, 18.468], [0.674, 5.283, 18.44], [0.663, 8.847, 18.42], [2.782, 3.493, 18.403], [2.776, 7.076, 18.293], [2.776, 10.642, 18.52], [5.196, 3.513, 18.442], [5.2, 7.066, 18.377], [5.197, 10.628, 18.485], [4.393, 1.77, 20.0], [4.348, 5.293, 19.896], [4.369, 8.819, 19.921], [2.082, 1.758, 20.399], [2.066, 5.334, 20.41], [2.072, 8.797, 20.344], [0.324, 3.564, 20.71], [0.271, 7.052, 20.629], [0.317, 10.612, 20.675], [3.353, 3.555, 21.971], [3.365, 7.038, 21.901], [3.286, 10.614, 21.896], [5.068, 1.694, 22.3], [5.105, 5.35, 22.196], [5.118, 8.802, 22.199], [1.284, 1.768, 22.674], [1.235, 5.407, 22.71], [1.293, 8.753, 22.612]]}}, {"contact_face": "(0001)", "contact_strains_percent": [-4.9, -4.9], "area_angstrom2": 32.8, "formula": "C36Pd23Si52", "electron_barrier_eV": 1.58, "hole_barrier_eV": 1.33, "interface_energy_J_per_m2": 1.74, "rough_electron_barrier_at_the_opposite_face_eV": 0.75, "k_mesh": [6, 6, 1], "largest_force_eV_per_angstrom": 0.04, "relaxation_settled": true, "thickest_mixed_layer_angstrom": 0.0, "contact_atoms": 35, "contact_atoms_over_3.6_angstrom_from_the_semiconductors": 26, "structure_from_the_learned_potential": {"lattice_angstrom": [[6.153, 0.0, 0.0], [-3.077, 5.329, 0.0], [-2.351, 0.527, 39.903]], "species": ["Si", "Si", "Pd", "Pd", "Pd", "Si", "Pd", "Pd", "Si", "Si", "Si", "Si", "C", "C", "C", "C", "Si", "Si", "Si", "Si", "C", "C", "C", "C", "Si", "Si", "Si", "Si", "C", "C", "C", "C", "Si", "Si", "Si", "Si", "C", "C", "C", "C", "Si", "Si", "Si", "Si", "C", "C", "C", "C", "Si", "Si", "Si", "Si", "C", "C", "C", "C", "Si", "Si", "Si", "Si", "C", "C", "C", "C", "Si", "Si", "Si", "Si", "C", "C", "C", "C", "Si", "Si", "Si", "Si", "C", "C", "C", "C", "Si", "Si", "Si", "Si", "Pd", "Pd", "Pd", "Si", "Si", "Si", "Pd", "Pd", "Pd", "Si", "Pd", "Pd", "Pd", "Si", "Si", "Pd", "Pd", "Pd", "Si", "Pd", "Pd", "Pd", "Si", "Si", "Pd", "Pd", "Pd"], "cartesian_positions_angstrom": [[-0.746, 3.018, -15.846], [2.36, 1.256, -15.842], [3.141, 3.424, -15.738], [0.081, 0.874, -15.662], [0.726, 4.796, -15.655], [2.196, 5.062, -13.801], [1.322, 2.71, -13.768], [-1.489, 4.664, -13.773], [3.199, 3.33, -12.31], [-0.381, 3.172, -12.266], [2.047, 1.012, -12.249], [4.46, 1.136, -12.143], [-0.041, 3.528, -10.427], [3.068, 3.56, -10.423], [1.574, 0.911, -10.403], [4.618, 0.884, -10.307], [1.51, 4.42, -9.797], [-1.545, 4.453, -9.781], [0.016, 1.765, -9.747], [3.084, 1.793, -9.699], [1.527, 4.426, -7.898], [-1.544, 4.444, -7.893], [0.01, 1.774, -7.869], [3.078, 1.786, -7.843], [3.068, 5.323, -7.245], [3.075, -0.004, -7.238], [-1.53, 2.67, -7.23], [1.536, 2.666, -7.22], [-0.004, -0.003, -5.353], [4.618, 2.667, -5.344], [3.075, -0.002, -5.349], [1.536, 2.666, -5.338], [1.536, 4.441, -4.715], [3.077, 1.777, -4.718], [-1.54, 4.442, -4.718], [-0.0, 1.774, -4.717], [1.538, 4.441, -2.831], [3.077, 1.776, -2.831], [-1.538, 4.441, -2.831], [0.0, 1.776, -2.831], [0.0, 3.553, -2.204], [1.538, 0.888, -2.204], [3.077, 3.553, -2.204], [4.615, 0.888, -2.204], [0.0, 3.553, -0.317], [1.538, 0.888, -0.317], [3.077, 3.553, -0.317], [4.615, 0.888, -0.317], [0.0, 0.0, 0.314], [4.615, 2.664, 0.314], [3.077, 0.0, 0.314], [1.538, 2.664, 0.314], [0.0, 0.0, 2.206], [4.615, 2.664, 2.206], [3.077, 0.0, 2.206], [1.538, 2.664, 2.206], [0.0, 3.553, 2.831], [1.538, 0.888, 2.831], [3.077, 3.553, 2.831], [4.615, 0.888, 2.831], [-0.003, 3.552, 4.722], [1.539, 0.891, 4.722], [3.077, 3.553, 4.717], [4.617, 0.887, 4.722], [1.539, 4.437, 5.346], [3.08, 1.779, 5.347], [-1.542, 4.443, 5.347], [0.0, 1.777, 5.352], [1.535, 4.43, 7.234], [-1.548, 4.451, 7.235], [3.088, 1.781, 7.235], [-0.0, 1.777, 7.247], [-0.001, 5.33, 7.848], [-1.533, 2.68, 7.874], [1.547, 2.654, 7.874], [3.06, 5.328, 7.875], [-0.002, 5.331, 9.722], [1.563, 2.628, 9.783], [-1.519, 2.707, 9.782], [3.03, 5.327, 9.783], [3.126, 1.757, 10.403], [1.494, 4.411, 10.404], [-1.546, 4.494, 10.405], [-0.001, 1.779, 10.42], [0.859, 3.98, 12.712], [3.81, 1.415, 12.713], [-1.599, 5.256, 12.712], [-0.004, 1.775, 12.834], [3.076, 3.55, 13.09], [-0.002, 5.324, 14.649], [1.756, 2.064, 14.687], [-1.137, 3.148, 14.689], [5.526, 0.103, 14.689], [-0.003, 1.771, 16.638], [-1.597, 5.302, 16.575], [0.815, 3.953, 16.574], [3.853, 1.387, 16.578], [3.076, 3.547, 16.571], [-0.001, 5.321, 18.477], [1.837, 2.118, 18.48], [-1.223, 3.192, 18.482], [2.455, 5.327, 18.482], [-0.003, 1.77, 20.35], [-1.596, 5.324, 20.378], [0.798, 3.94, 20.393], [3.868, 1.376, 20.38], [3.076, 3.547, 20.348], [-0.009, 5.333, 22.297], [1.85, 2.106, 22.294], [-1.252, 3.206, 22.277], [2.458, 5.344, 22.278]]}, "structure_relaxed_in_r2scan": {"lattice_angstrom": [[6.153, 0.0, 0.0], [-3.077, 5.329, 0.0], [-2.353, 0.548, 39.896]], "species": ["Si", "Si", "Pd", "Pd", "Pd", "Si", "Pd", "Pd", "Si", "Si", "Si", "Si", "C", "C", "C", "C", "Si", "Si", "Si", "Si", "C", "C", "C", "C", "Si", "Si", "Si", "Si", "C", "C", "C", "C", "Si", "Si", "Si", "Si", "C", "C", "C", "C", "Si", "Si", "Si", "Si", "C", "C", "C", "C", "Si", "Si", "Si", "Si", "C", "C", "C", "C", "Si", "Si", "Si", "Si", "C", "C", "C", "C", "Si", "Si", "Si", "Si", "C", "C", "C", "C", "Si", "Si", "Si", "Si", "C", "C", "C", "C", "Si", "Si", "Si", "Si", "Pd", "Pd", "Pd", "Si", "Si", "Si", "Pd", "Pd", "Pd", "Si", "Pd", "Pd", "Pd", "Si", "Si", "Pd", "Pd", "Pd", "Si", "Pd", "Pd", "Pd", "Si", "Si", "Pd", "Pd", "Pd"], "cartesian_positions_angstrom": [[-0.754, 3.026, -15.885], [2.342, 1.26, -15.855], [3.137, 3.425, -15.742], [0.071, 0.876, -15.666], [0.715, 4.793, -15.663], [2.193, 5.049, -13.799], [1.314, 2.709, -13.774], [-1.494, 4.671, -13.776], [3.188, 3.348, -12.311], [-0.386, 3.176, -12.272], [2.042, 1.021, -12.248], [4.456, 1.138, -12.136], [-0.04, 3.524, -10.427], [3.07, 3.558, -10.413], [1.58, 0.91, -10.4], [4.621, 0.882, -10.295], [1.514, 4.419, -9.801], [-1.541, 4.451, -9.782], [0.021, 1.766, -9.748], [3.088, 1.789, -9.696], [1.53, 4.426, -7.894], [-1.54, 4.443, -7.889], [0.015, 1.774, -7.865], [3.08, 1.787, -7.838], [3.072, 5.322, -7.247], [3.078, -0.004, -7.241], [-1.527, 2.669, -7.232], [1.538, 2.667, -7.219], [-0.002, -0.003, -5.352], [4.62, 2.667, -5.344], [3.077, -0.002, -5.349], [1.539, 2.666, -5.336], [1.538, 4.441, -4.713], [3.079, 1.777, -4.716], [-1.538, 4.442, -4.716], [0.001, 1.775, -4.715], [1.538, 4.441, -2.831], [3.077, 1.776, -2.831], [-1.538, 4.441, -2.831], [0.0, 1.776, -2.831], [0.0, 3.553, -2.204], [1.538, 0.888, -2.204], [3.077, 3.553, -2.204], [4.615, 0.888, -2.204], [0.0, 3.553, -0.317], [1.538, 0.888, -0.317], [3.077, 3.553, -0.317], [4.615, 0.888, -0.317], [0.0, 0.0, 0.314], [4.615, 2.664, 0.314], [3.077, 0.0, 0.314], [1.538, 2.664, 0.314], [0.0, 0.0, 2.206], [4.615, 2.664, 2.206], [3.077, 0.0, 2.206], [1.538, 2.664, 2.206], [0.0, 3.553, 2.831], [1.538, 0.888, 2.831], [3.077, 3.553, 2.831], [4.615, 0.888, 2.831], [-0.004, 3.551, 4.718], [1.54, 0.89, 4.718], [3.076, 3.551, 4.712], [4.617, 0.884, 4.717], [1.538, 4.433, 5.345], [3.082, 1.777, 5.345], [-1.544, 4.442, 5.346], [-0.001, 1.775, 5.352], [1.534, 4.422, 7.229], [-1.55, 4.449, 7.23], [3.092, 1.778, 7.229], [-0.002, 1.773, 7.244], [0.0, 5.326, 7.845], [-1.532, 2.682, 7.876], [1.551, 2.644, 7.874], [3.054, 5.322, 7.875], [0.001, 5.325, 9.719], [1.566, 2.619, 9.776], [-1.521, 2.707, 9.782], [3.026, 5.318, 9.778], [3.126, 1.749, 10.415], [1.492, 4.398, 10.416], [-1.546, 4.496, 10.418], [-0.001, 1.771, 10.397], [0.86, 3.994, 12.739], [3.803, 1.41, 12.741], [-1.587, 5.255, 12.741], [0.001, 1.775, 12.818], [3.079, 3.551, 12.99], [0.001, 5.328, 14.672], [1.748, 2.052, 14.68], [-1.117, 3.157, 14.679], [5.521, 0.095, 14.678], [0.0, 1.774, 16.642], [-1.6, 5.302, 16.588], [0.824, 3.955, 16.583], [3.854, 1.398, 16.577], [3.079, 3.55, 16.552], [-0.001, 5.329, 18.479], [1.835, 2.114, 18.482], [-1.201, 3.193, 18.476], [2.447, 5.348, 18.479], [-0.002, 1.779, 20.322], [-1.604, 5.327, 20.373], [0.801, 3.95, 20.384], [3.869, 1.393, 20.375], [3.073, 3.556, 20.322], [-0.013, 5.345, 22.283], [1.846, 2.108, 22.283], [-1.245, 3.219, 22.267], [2.447, 5.369, 22.268]]}}], "notes_on_the_results": {"notes": ["the search could add or remove atoms at the chemical potentials given, as if from a reservoir, and the interface energy includes what that gained; had the two crystals been their only source, with pure elements left over, the same cells would give 2.18 J/m², or less if those elements reacted in turn"]}, "run_times": ["structure search with the learned potential PET-MAD, 2 runs (111 to 222 atoms): 717 to 1,286 s each on 16 vCPUs (AMD EPYC).", "r²SCAN relaxation in our DFT code, 2 runs (111 to 222 atoms): 224 to 322 s each on 16 vCPUs (Intel Xeon).", "r²SCAN single point in our DFT code (222 atoms): 1,507 s on 16 vCPUs (AMD EPYC).", "r²SCAN single point in our DFT code (111 atoms): 171 s on 16 vCPUs (AMD EPYC)."]}